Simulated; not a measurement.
{"formula": "Hf6AlP2", "space_group": "P-62m", "property": "plasma frequency and Fermi velocity", "method": {"name": "r²SCAN", "program": "The DFT code and BoltzTraP2 26.3.1", "known_error": "In our tests on 28 metals, its plasma frequencies missed the measured ones by 13% in the median and were mostly too high, most of all in the magnets Fe and FeSn, at 1.7 and 2.6 times the measured."}, "notes": ["BoltzTraP2 interpolated the bands from 108 irreducible k-points. The sums over the Fermi surface are at 300 K, without spin–orbit coupling. The plasma frequency is Drude's, unscreened. All electrons are taken to have one mean free path λ, which isn't calculated. Correlations that make electrons heavier are left out."], "values": {"plasma_frequency_eV": 2.42, "rms_fermi_velocity_1e5_m_per_s": 4.34, "resistivity_times_mean_free_path_1e-16_ohm_m2": 37.0, "lowest_plasma_frequency_eV": 1.8, "highest_plasma_frequency_eV": 3.33, "resistivity_times_mean_free_path_along_best_axis_1e-16_ohm_m2": 20.0, "resistivity_times_mean_free_path_along_worst_axis_1e-16_ohm_m2": 64.4}, "structure": {"cell": {"a": 7.138, "c": 3.804}, "sites": [["Hf", "3f", 0.412, 0, 0], ["Hf", "3g", 0.7427, 0, 0.5], ["Al", "1a", 0, 0, 0], ["P", "2d", "1/3", "2/3", 0.5]], "relaxed_in": "r²SCAN", "starting_structure": "a calculated one from the Alexandria database"}, "ground_state": {"method": "r²SCAN", "program": "dft", "energy_above_hull_meV_per_atom": 84, "magnetic_order": "none"}, "notes_on_the_results": {"notes": ["The plasma frequency is 1.80 eV in the ab plane and 3.33 along c, with a root mean square of 2.42. On their own k-mesh, these sums have 0.22 states per eV and atom at the Fermi level.", "The resistivity times λ is 64.4 × 10⁻¹⁶ Ω m² in the ab plane and 20.0 along c, with a harmonic mean of 37.0."]}, "run_times": {"this_property": ["r²SCAN single point with band energies, 2 runs (9 atoms, 360 k-points): 39 s (bands at 56 k-points) and 51 s (bands at 108 k-points) on 4 vCPUs (Intel Xeon).", "r²SCAN single point with band energies (9 atoms, 360 k-points, bands at 320 k-points): 32 s on 16 vCPUs (Intel Xeon).", "BoltzTraP2, band interpolation and Boltzmann transport, 2 runs (9 atoms, 5 bands): 4 s (56 irreducible k-points) and 4 s (108 irreducible k-points) on 4 vCPUs (AMD EPYC).", "Together these used 15 vCPU-minutes."]}}